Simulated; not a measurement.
{"formula": "Sr3Rh2Ga2", "space_group": "Pbcm", "property": "Bader charges", "method": {"name": "r²SCAN, with Bader's analysis of the density", "program": "our DFT code", "known_error": "In our tests on over 100 crystals, our DFT code's and VASP's mean charges of an element differed by 0.01 e in the median, and by about 0.3 e at most, in perchlorates, where our DFT code's match a calculation with all the electrons."}, "notes": ["Sites are numbered by element in the order of the structure's list, and are given only where an element's atoms differ by 0.05 e or more.", "A Bader charge is not an oxidation state: in a salt it's usually smaller, and in an alloy it also counts how the atoms share the space.", "Our own script averages the atoms' charges, and gives any maximum of the density on a bond between two like atoms of a non-metal or metalloid to those atoms.", "Electrons between the atoms, as in an electride, count as an atom's unless the density has a maximum there."], "values": {"mean_charges_e": {"Sr": 1.26, "Rh": -1.34, "Ga": -0.55}, "charges_of_unlike_sites_e": {"Ga1": -0.17, "Ga2": -0.93}, "mean_basin_volumes_Å3": {"Sr": 20.9, "Rh": 28.9, "Ga": 27.0}}, "structure": {"cell": {"a": 6.106, "b": 8.115, "c": 14.073}, "sites": [["Sr", "4d", 0.1349, 0.239, 0.25], ["Sr", "8e", 0.3581, 0.6032, 0.5971], ["Rh", "8e", 0.1353, 0.5262, 0.091], ["Ga", "4c", 0.0877, 0.25, 0], ["Ga", "4d", 0.3222, 0.5874, 0.25]], "relaxed_in": "r²SCAN", "starting_structure": "a calculated one from the Alexandria database"}, "ground_state": {"method": "r²SCAN", "program": "our DFT code", "energy_above_hull_meV_per_atom": 52, "magnetic_order": "none"}, "run_times": {"this_property": ["Our DFT code, r²SCAN single point with Bader charges (28 atoms, 126 k-points): 93 s on 16 vCPUs (Intel Xeon)."]}}